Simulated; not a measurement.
{"material": "amorphous Si₆₁B₃₉ at 2.450 g/cm³", "nominal_atomic_percent": {"B": 39.0, "Si": 61.0}, "how_its_cells_were_made": "Learned potentials (NEPs) cooled 6 melts of about 100 atoms (starting temperature 2400 to 2600 K) at 5.2 to 5.8 K/ps, at the stated density. Of several coolings of each, the amorphous one of lowest energy was annealed by the learned potential PET-MAD. The amorphous ones were 6 from NEP89. VASP, in r²SCAN+rVV10 without spin, then relaxed each glass's atoms at 0 K. Springs hindered gas molecules from forming while it was hot. The density is an input. So fast a quench leaves far more dangling bonds than a real film has, and the composition may really crystallise or unmix.", "cell": "Number 6 of 6. One cell's values scatter about the glass's.", "atoms_in_the_cell": {"B": 40, "Si": 62}, "structure": {"method": "A learned potential's quench, last relaxed in r²SCAN+rVV10 by our DFT code.", "cubic_cell_side_angstrom": 11.379, "positions_angstrom": {"B": [[7.16, 9.4, 8.79], [2.05, 2.99, 10.2], [8.63, 1.72, 5.34], [5.64, 10.99, 1.56], [9.98, 8.48, 8.72], [5.76, 2.31, 7.83], [1.71, 3.82, 5.18], [5.1, 3.78, 6.95], [2.11, 2.08, 0.33], [3.52, 2.56, 1.2], [9.65, 0.04, 9.12], [3.64, 4.37, 7.68], [0.02, 4.51, 4.69], [5.88, 0.59, 5.11], [0.77, 4.87, 6.2], [1.82, 3.09, 1.74], [2.13, 4.22, 6.93], [4.17, 7.44, 6.35], [7.23, 7.83, 7.98], [6.7, 7.89, 9.68], [3.61, 2.44, 10.84], [1.06, 3.53, 0.16], [9.51, 7.01, 9.55], [5.03, 3.8, 5.12], [8.43, 1.24, 9.43], [7.83, 6.62, 9.13], [10.27, 4.5, 6.17], [7.07, 11.23, 0.53], [7.42, 1.18, 4.15], [9.62, 8.52, 10.51], [9.03, 9.86, 9.25], [11.37, 0.27, 8.76], [8.57, 9.03, 7.72], [8.9, 7.3, 7.92], [11.28, 6.12, 1.43], [6.14, 0.72, 6.89], [7.53, 0.39, 5.82], [6.83, 3.69, 7.61], [1.92, 4.79, 10.54], [7.04, 1.11, 10.59]], "Si": [[3.61, 4.36, 2.09], [11.21, 4.07, 7.89], [7.75, 2.78, 2.82], [1.64, 9.66, 6.48], [3.68, 4.16, 9.68], [3.62, 6.41, 7.99], [10.56, 1.11, 4.88], [7.1, 4.94, 3.51], [3.35, 4.64, 4.37], [9.79, 10.4, 3.98], [0.58, 0.42, 6.71], [4.49, 1.18, 2.27], [4.18, 10.35, 0.32], [8.09, 7.13, 11.17], [1.54, 8.41, 10.77], [4.9, 7.04, 10.04], [3.42, 6.98, 4.53], [1.65, 6.57, 9.35], [4.52, 10.52, 4.64], [5.61, 10.51, 8.0], [10.78, 5.94, 3.36], [2.01, 0.06, 0.35], [5.61, 5.6, 1.77], [6.56, 4.97, 5.91], [4.51, 7.54, 2.47], [10.32, 0.74, 1.25], [0.8, 2.21, 8.84], [7.83, 1.76, 7.51], [7.69, 9.53, 10.82], [6.95, 2.77, 0.49], [0.43, 8.18, 7.91], [1.51, 10.54, 9.62], [5.21, 1.63, 9.71], [7.34, 4.71, 9.22], [1.44, 8.28, 4.48], [5.63, 4.8, 10.9], [5.62, 2.27, 3.93], [8.63, 6.68, 4.09], [11.37, 9.11, 2.8], [3.63, 8.1, 0.36], [2.72, 0.45, 3.76], [8.43, 9.95, 5.87], [11.01, 8.04, 0.68], [1.72, 5.29, 1.12], [8.72, 3.26, 10.45], [0.48, 2.81, 3.47], [9.97, 2.88, 2.08], [9.47, 6.36, 6.25], [6.15, 7.28, 6.33], [4.0, 9.39, 6.61], [4.59, 1.95, 6.16], [5.69, 9.46, 2.96], [10.4, 1.49, 10.32], [3.86, 11.02, 9.51], [7.2, 8.49, 4.53], [8.53, 3.59, 6.04], [10.85, 5.52, 9.65], [8.22, 0.02, 2.37], [0.92, 11.14, 2.32], [2.25, 1.84, 5.67], [0.36, 6.82, 5.89], [10.63, 4.4, 0.39]]}}, "density": {"method": "It's an input.", "g_per_cm3": 2.45}, "pressure": {"method": "The static pressure at that density, in r²SCAN+rVV10 by our DFT code.", "known_error": "It was within 1.5 GPa of VASP's in 19 films. It depends on the quench, and isn't a prediction of a deposited film's stress.", "gpa": -1.5}, "thermal_conductivity": {"method": "Calculated by the harmonic theory of Allen and Feldman, in r²SCAN+rVV10 without spin, by our plane-wave PAW DFT code. That relaxed the cell's atoms again at its volume, to 0.003 eV/Å, and found its force constants by perturbation theory, at 500 eV and the k-point (¼, ¼, ¼). They were interpolated to 4×4×4 wavevectors. The long-ranged forces of the Born charges are left out in this cell, where the filled and empty levels at that k-point, which may be a defect's, lie within 0.5 eV, and the levels there are smeared by 0.05 eV. A mode's diffusivity sums its couplings to the others by the heat flux, and we gave that sum's delta function a Gaussian's standard deviation of 1.3 meV, which is four spacings of the lower half of the modes. The modes have Bose–Einstein statistics, and the structure is frozen at every temperature. Anharmonicity, the long free paths of sound waves, any electrons' heat and a film's interfaces are left out.", "known_error": "It failed its check, and can read far too low. For 17 films of silicon nitride, silicon and carbon at room temperature, it gave a median 0.7 of the measured value, and 0.4 to 1.0 for eight in ten. It told them apart no better than one constant does. Hydrogenated silicon came out at a third of the measured value, and a bulk diamond-like carbon at under a tenth. Three carbon films read 0.8 to 1.5 at room temperature, and 0.4 to 0.9 at 100 K.", "cautions": ["Some of these results are doubtful; see the notes after them."], "at_300_k_w_per_m_k": 0.743, "along_x_y_and_z_at_300_k_w_per_m_k": [0.76, 0.699, 0.769], "by_temperature_w_per_m_k": {"100 K": 0.411, "150 K": 0.561, "200 K": 0.651, "250 K": 0.707, "300 K": 0.743, "400 K": 0.783, "500 K": 0.804, "600 K": 0.816}, "notes_on_the_results": {"cautions": ["In this cell, halving or doubling the Gaussian changes the value at 100 K by 14%."]}}, "run_times": ["r²SCAN+rVV10 relaxation, perturbation theory and Allen–Feldman sums in our DFT code (102 atoms): 585 s on 16 vCPUs (AMD EPYC)."]}